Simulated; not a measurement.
{"step": "AlH(CH3)2* → Al(CH3)2* + H*", "covered_by": "Al*, 12 in the cell, or 12.8 a nm²", "face": "NiAl(110)", "about": "Part of a network of reactions for the thermal atomic layer deposition of NiAl on itself. The slab was cut from the crystal at rev-vdW-DF2's lattice (a = 2.881 Å), and is 6.2 Å thick, with its lowest 50% of atoms held and Al and Ni outermost. In rev-vdW-DF2 it had the lowest surface energy of 8 endings of 5 low-index faces that aren't polar, each in its smallest cell, at chemical potentials midway between those of the film's equilibria with its two neighbouring solids. In rev-vdW-DF2's tests of this slab with Cl, CO and an adatom, a finer k-mesh than the energies' moved an energy of adsorption by up to 0.02 eV (1.2%), a wider cell (where the site was the same) by 0.01 eV (1.1%), and more held layers by 0.04 eV (2.9%), where the percentages are of those energies' mean size.", "method": "Plane-wave PAW DFT in our DFT code. rev-vdW-DF2 made the structures and vibrations, from starts that learned potentials proposed, and r²SCAN+rVV10, optB88-vdW and RPBE are single points on those structures. optB88-vdW is close kin to rev-vdW-DF2, so their agreement shows little. RPBE has no dispersion, so it binds large fragments too weakly, to the slab and to each other. A star marks what is adsorbed. Energies are electronic, with no zero-point energy unless they say so. PET-MAD ran with D3 dispersion. The slab is Al32Ni32, with its lowest 32 atoms held, in a cell of 0.94 nm² by 25 Å, with a dipole correction. Its k-mesh is 2×2 shifted for structures and 3×3 for energies, which are extrapolated from a Gaussian smearing of 0.2 eV. Each energy had a search for lower electronic states. rev-vdW-DF2's also tested for a magnet, and the other methods have spin only where it found one. In a bond or a structure the slab's atoms are marked (s) and the layer's (l), and z is from the slab's highest atom under the layer alone. Atoms count as bonded within 1.22 times the sum of their covalent radii plus 0.1 Å, and hollows of different stacking aren't told apart. Wavenumbers are with the slab held still, so by the reduced mass the stretch of a bond to one of its atoms is too low, by up to about half where that atom is much the lighter. The layer is held still too, so the stretch of a heavy atom's bond to one of its light atoms can be several times too low. The layer serves as the surface. Its atoms stay near their places in the lowest arrangement found in which all touch the slab, and none of the slab's moves by over about 1.8 Å. Each energy is taken against that layer alone. Whatever the equation names is added to the whole layer. Whether such a layer would form, or last at a process's temperature, isn't tested here. Each reactant and product is at its lowest found, in a cell of its own with the whole layer.", "the_layer_alone_in_rev-vdW-DF2": {"copies_by_their_bonds": {"Al to 2 Al and 2 Ni": 8, "Al to 2 Al": 4}, "contacts_of_bonding_length_between_copies": {"Al–Al": 24}}, "search": "The learned potential PET-MAD began 18 scans and 40 guesses with the bonds half made, and refined the lowest. DFT tried 2 of its lowest paths, and a lower one may exist. Moves between sites are taken to be faster than the step.", "known_errors": ["Against 15 barriers of small molecules on Ru, Rh, Ir and NiAl, derived from measurements (three are those of functionals that match molecular beams, one of them RPBE), the mean absolute error was 0.41 eV (46% of the mean size) in rev-vdW-DF2, 0.50 (55%) in r²SCAN+rVV10, 0.35 (39%) in optB88-vdW and 0.16 (18%) in RPBE. On average rev-vdW-DF2 put the 7 from the gas 0.56 eV (77%) too low, the 5 splittings on the surface 0.29 eV (31%) too low and the 3 recombinations 0.28 eV (22%) too high. In rev-vdW-DF2, 29 differences between them of over 0.2 eV (0.87 on average) were 58% off, and 86% had the right sign. So rev-vdW-DF2 missed our pass mark (0.2 eV and 25%, with differences under 50% off and 85% right in sign). RPBE met it. Trends between faces are barely tested. No measured case had a halogen, a precursor or a large ligand, or was on Mo or a silicide.", "In all 26 whole reactions that were checked against tabulated enthalpies (of metal halides, carbonyls and RuO₄), all four methods put the way from the gaseous precursor to the film too far uphill, by a mean 1.6 to 1.9 eV a molecule (47% to 57% of the mean size). Their spread doesn't show this error, and how it's shared among the steps is unknown.", "That check is of clean faces. Among spectators only two values were checked, water's binding among O on Ru and CO's barrier to burning among O on Rh (with 0.44 of a layer, against the measured 0.5), and the mean absolute error was 0.18 eV (20% of the mean size) in rev-vdW-DF2, 0.33 (37%) in r²SCAN+rVV10, 0.18 (21%) in optB88-vdW and 0.27 (30%) in RPBE. These are too few for a pass.", "A lower arrangement may exist. A fragment that is no step's reactant has seldom had such a start.", "Of 161 random states and tops on covered faces, a search twice as long from another seed found one lower by over 0.1 eV for 29 (18%), by 1.12 eV at most, and only a higher one for 25. It found one for 1 of the 2 that had none.", "In 14 random cases with no spin in the narrower cells, VASP's r²SCAN+rVV10 gave the saddles' heights over their two ends within 0.008 eV of this program's on average (1.0% of their mean size), and 0.04 eV at worst."], "outcome": "The top is a saddle that was converged on DFT's forces, with a negative curvature along its mode. DFT relaxations from its two sides gave the structures before and after it. Those could stop at 0.05 eV/Å, so either may be a shelf and no true minimum.", "top_above_the_reactants_eV": {"covered": {"rev-vdW-DF2": 0.2, "r²SCAN+rVV10": 0.25, "optB88-vdW": 0.2, "RPBE": 0.19, "range": "0.06 eV, 29% of their mean size (0.05 eV without RPBE)"}, "clean": {"rev-vdW-DF2": 0.06, "r²SCAN+rVV10": 0.05, "optB88-vdW": 0.08, "RPBE": 0.06}}, "top_above_the_free_molecule_eV": {"covered": {"rev-vdW-DF2": -1.18, "r²SCAN+rVV10": -1.23, "optB88-vdW": -1.23, "RPBE": -0.63, "range": "0.60 eV, 56% of their mean size (0.05 eV without RPBE)", "signs": "agree"}, "clean": {"rev-vdW-DF2": -1.72, "r²SCAN+rVV10": -2.04, "optB88-vdW": -1.64, "RPBE": -1.01}}, "top_above_the_products_eV": {"covered": {"rev-vdW-DF2": -0.04, "r²SCAN+rVV10": 0.04, "optB88-vdW": -0.06, "RPBE": -0.11, "range": "0.15 eV, of values near zero (0.10 eV without RPBE)"}, "clean": {"rev-vdW-DF2": 0.17, "r²SCAN+rVV10": 0.19, "optB88-vdW": 0.15, "RPBE": 0.17}}, "reaction_energy_eV": {"covered": {"rev-vdW-DF2": 0.24, "r²SCAN+rVV10": 0.21, "optB88-vdW": 0.27, "RPBE": 0.3, "range": "0.09 eV, 35% of their mean size (0.06 eV without RPBE)", "signs": "agree"}, "clean": {"rev-vdW-DF2": -0.1, "r²SCAN+rVV10": -0.14, "optB88-vdW": -0.07, "RPBE": -0.11}}, "rise_of_the_top_from_the_clean_face_eV": {"rev-vdW-DF2": 0.54, "r²SCAN+rVV10": 0.81, "optB88-vdW": 0.41, "RPBE": 0.37, "range": "0.44 eV, 83% of their mean size (0.40 eV without RPBE)", "signs": "agree"}, "rates": {"about": "By transition-state theory, at kT/h over the highest in free energy of the top and the two sides, with no tunnelling, diffusion or count of equivalent paths. Where two fragments meet, a constant is per site, and is to be multiplied by both coverages. The adsorbate's atoms vibrate harmonically on a rigid slab, with imaginary modes and those under 50 cm⁻¹ raised to that, which understates the entropy of what is loosely bound. They leave out the layer's own vibrations and the entropy of its arrangements.", "°C": [200, 300, 400], "forward": {"rev-vdW-DF2_zero_point_change_to_the_top_eV": -0.05, "rev-vdW-DF2_prefactor_over_the_top_at_300_°C_per_s": "7.8e+12", "log10_rate_constant_per_s": {"rev-vdW-DF2": [11.1, 11.5, 11.8], "r²SCAN+rVV10": [10.6, 11.1, 11.4], "optB88-vdW": [10.9, 11.4, 11.8], "RPBE": [10.5, 11.1, 11.5], "range": [0.6, 0.4, 0.4], "range_without_RPBE": [0.5, 0.4, 0.4]}}, "backward": {"rev-vdW-DF2_zero_point_change_to_the_top_eV": -0.02, "rev-vdW-DF2_prefactor_over_the_top_at_300_°C_per_s": "2.8e+12", "log10_rate_constant_per_s": {"rev-vdW-DF2": [13.0, 13.0, 12.9], "r²SCAN+rVV10": [12.2, 12.3, 12.3], "optB88-vdW": [13.0, 13.1, 13.1], "RPBE": [13.0, 13.1, 13.1], "range": [0.8, 0.8, 0.8], "range_without_RPBE": [0.8, 0.8, 0.8]}}, "from_the_gas": {"about": "Of an ideal gas that is trapped at every collision, and then either leaves or takes this step, on 15 sites a nm².", "collisions_per_site_and_s_at_10_Pa": [11000.0, 9600.0, 8900.0], "log10_chance_per_collision": {"rev-vdW-DF2": [0.0, 0.0, 0.0], "r²SCAN+rVV10": [0.0, 0.0, 0.0], "optB88-vdW": [0.0, 0.0, 0.0], "RPBE": [-0.1, -0.2, -0.5], "range": [0.1, 0.2, 0.5], "range_without_RPBE": [0.0, 0.0, 0.0]}}}, "in_rev-vdW-DF2": {"apart": {"AlH(CH3)2*": "Al to 2 Al; H to 1 Al", "Al(CH3)2*": "Al to 2 Al", "H*": "H to 2 Al"}, "along_the_path": {"before": {"eV_against_the_top_on_the_structures_mesh": -0.2, "parting_Al1–H10_Å": 1.82, "bonded": "Al to 2 Al; H to 1 Al"}, "top": {"eV_against_the_top_on_the_structures_mesh": 0.0, "parting_Al1–H10_Å": 2.89, "bonded": "Al to 2 Al; H to 1 Al"}, "after": {"eV_against_the_top_on_the_structures_mesh": 0.0, "parting_Al1–H10_Å": 3.23, "bonded": "Al to 2 Al; H to 1 Al"}}, "at_the_top": {"bonds_to_the_slab_Å": {"Al1–Al(l)": [2.74, 2.85], "H10–Al(l)": [1.61]}, "own_bonds_Å": {"Al1–C2": 1.97, "Al1–C6": 1.97}, "bader_charge_e": -0.43, "bader_charges_e": {"Al1": 1.74, "C2": -0.72, "C6": -0.72}, "work_function_eV": {"the_layer_alone": 4.4, "with_it": 4.68}, "wavenumbers_cm-1": "29i 45 85 100 103 118 131 141 202 345 436 546 585 596 640 662 703 1156 1162 1386 1391 1393 1395 1742 2919 2921 2989 2990 3003 3011", "structure_Å": "Al1 0.00 0.00 4.41; C2 1.08 -1.30 5.43; H3 1.97 -1.64 4.88; H4 0.48 -2.19 5.70; H5 1.42 -0.83 6.37; C6 -0.87 1.49 5.36; H7 -0.12 2.25 5.65; H8 -1.33 1.10 6.28; H9 -1.66 2.00 4.78; H10 -2.58 -1.15 5.01; Al(l) 1.20 0.99 2.02; Al(l) -0.52 -1.09 1.95; Al(l) -2.79 -1.20 3.41"}}, "notes": ["Where a top lies below the reactants or the products, the barrier is only the rise to the higher of those."], "doubts": ["Some of these results are doubtful; see the notes after them."], "notes_on_the_results": {"doubts": ["In rev-vdW-DF2 1 of 5 starts of Al(CH3)2* didn't stay as they were. The lowest of those became Al(CH3)* + CH3*, 0.05 eV below the given state, which may be short-lived.", "The top moves an atom of the slab or the layer by 0.85 Å, so it doesn't simply lie on the face as that was cut."]}, "run_times": ["a search for a fragment's layers with the learned potential PET-MAD (84 atoms): 852 s on 16 vCPUs (AMD EPYC).", "anneals by molecular dynamics, and relaxations with a learned potential, and not DFT (76 atoms): 113 s on one shared H100.", "relaxations with a learned potential, and not DFT (76 atoms): 1 s on one shared H100.", "rev-vdW-DF2 relaxation of a slab in our DFT code, 5 runs (76 atoms): 21 to 251 s each on 16 vCPUs (AMD EPYC, Intel Xeon).", "rev-vdW-DF2 single point on a slab in our DFT code, with a search for lower electronic states, 4 runs (76 to 86 atoms): 26 to 256 s each on 16 vCPUs (AMD EPYC, Intel Xeon).", "a search for a fragment's poses with the learned potential PET-MAD (86 atoms): 817 s on 16 vCPUs (AMD EPYC).", "a search for a step's saddles with the learned potential PET-MAD (86 atoms): 832 s on 16 vCPUs (AMD EPYC).", "rev-vdW-DF2 search for a saddle and its ends in our DFT code, with the learned potential PET-MAD choosing the steps (86 atoms): 457 s on 16 vCPUs (Intel Xeon).", "r²SCAN+rVV10 single point on a slab in our DFT code, with a search for lower electronic states, 2 runs (76 to 86 atoms): 89 to 98 s each on 16 vCPUs (AMD EPYC).", "optB88-vdW single point on a slab in our DFT code, with a search for lower electronic states, 2 runs (76 to 86 atoms): 35 to 43 s each on 16 vCPUs (AMD EPYC, Intel Xeon).", "RPBE single point on a slab in our DFT code, with a search for lower electronic states, 2 runs (76 to 86 atoms): 23 to 61 s each on 16 vCPUs (AMD EPYC, Intel Xeon).", "rev-vdW-DF2 force constants of an adsorbate by finite differences in our DFT code, 2 runs (86 atoms): 271 to 326 s each on 16 vCPUs (AMD EPYC)."]}